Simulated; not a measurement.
{"series": "Capture at the (+1/0) level of Pb on a cation's site, in several hosts", "what_changes": "the host", "about": "These values are gathered from the members' own records, and the series may have further members that aren't given here. A pair of members is compared in the methods that have both. The methods disagree on it if two put it in opposite orders, each by more than any stated margin, and it's otherwise too close to tell if one is within that margin. Signs are counted likewise. A percentage is null where the mean size is within the margin. Agreement between methods doesn't show that they're right.", "quantities": [{"quantity": "the level above the valence band, in eV", "methods_and_checks": ["DFT, in supercells of 120 to 224 sites, with the screened hybrid HSE06, r²SCAN with 1/ε∞ of exact exchange (DD-r²SCAN), the middle-range hybrid HISS and plain r²SCAN. Each has its own band edges and its own curves, along the line between the two charges' minima. A small v is a vacancy. HSE06's levels passed their lab check, missing 55 measured ones, mostly in Si, Ge and GaN, by 0.13 eV on average (10% of the gap), while HISS's and r²SCAN's failed it. HSE06's differences within a host missed by 0.14 eV, nearly their own mean size, its only three in oxides were about 0.4 eV too shallow, and no gate oxide or silicon nitride was checked."], "members": [{"member": "Pb_Cd in zinc-blende CdTe", "HSE06": 0.45, "DD-r²SCAN": 0.56, "HISS": 0.58, "r²SCAN": 0.26}, {"member": "Pb_Zn in zinc-blende ZnSe", "DD-r²SCAN": 1.05, "HISS": 1.12, "r²SCAN": 0.56}, {"member": "Pb_Zn in wurtzite ZnO", "DD-r²SCAN": 1.89, "HISS": 1.96, "r²SCAN": 0.59}, {"member": "Pb_Ga in wurtzite GaN", "HSE06": 2.73, "DD-r²SCAN": 2.9, "HISS": 3.21, "r²SCAN": 2.05}, {"member": "Pb_Zn in zinc-blende ZnS", "HSE06": 1.14, "DD-r²SCAN": 1.36, "HISS": 1.4, "r²SCAN": 0.69}, {"member": "Pb_Ga in β-Ga₂O₃", "note": "It lies on site 2 of Ga's 2 kinds (6 O at a mean 2.00 Å in the crystal). 0 is never the stable charge.", "HSE06": 3.43, "DD-r²SCAN": 4.15, "HISS": 4.18, "r²SCAN": 2.47}, {"member": "Pb_Zr in monoclinic ZrO₂", "note": "Its own record has further notes.", "HSE06": 0.34, "DD-r²SCAN": 0.68}, {"member": "Pb_Hf in monoclinic HfO₂", "note": "Its own record has further notes.", "DD-r²SCAN": 0.67}, {"member": "Pb_Mg in rock-salt MgO", "HSE06": 3.1, "DD-r²SCAN": 4.21, "HISS": 3.72, "r²SCAN": 2.36}, {"member": "Pb_Al in α-Al₂O₃", "HSE06": 4.16, "DD-r²SCAN": 5.23, "HISS": 4.88, "r²SCAN": 3.29}]}, {"quantity": "the mean of the two charges' relaxation energies, in eV", "methods_and_checks": ["DFT, in supercells of 120 to 224 sites, with the screened hybrid HSE06, r²SCAN with 1/ε∞ of exact exchange (DD-r²SCAN), the middle-range hybrid HISS and plain r²SCAN. Each has its own band edges and its own curves, along the line between the two charges' minima. A small v is a vacancy. These missed their lab check: 20 in HSE06, mostly in GaN, were too large by 0.17 eV on average (53% of their mean), as an offset and not a factor, though changes within a host were good to 28%."], "members": [{"member": "Pb_Cd in zinc-blende CdTe", "HSE06": 0.21, "DD-r²SCAN": 0.22, "HISS": 0.24}, {"member": "Pb_Zn in zinc-blende ZnSe", "HSE06": 0.31, "DD-r²SCAN": 0.32, "r²SCAN": 0.27}, {"member": "Pb_Zn in wurtzite ZnO", "HSE06": 0.75, "DD-r²SCAN": 0.8, "r²SCAN": 0.59}, {"member": "Pb_Ga in wurtzite GaN", "note": "HSE06's and r²SCAN's rest on an extended curve.", "HSE06": 0.67, "HISS": 0.8, "r²SCAN": 0.59}, {"member": "Pb_Zn in zinc-blende ZnS", "HSE06": 0.44, "DD-r²SCAN": 0.45, "HISS": 0.49, "r²SCAN": 0.37}, {"member": "Pb_Ga in β-Ga₂O₃", "note": "It lies on site 2 of Ga's 2 kinds (6 O at a mean 2.00 Å in the crystal). 0 is never the stable charge. HSE06's, DD-r²SCAN's, HISS's and r²SCAN's rest on an extended curve.", "HSE06": 1.16, "HISS": 1.39, "r²SCAN": 1.05}, {"member": "Pb_Zr in monoclinic ZrO₂", "note": "Its own record has further notes. HSE06's, DD-r²SCAN's and HISS's rest on an extended curve.", "HSE06": 1.27, "HISS": 1.36}, {"member": "Pb_Hf in monoclinic HfO₂", "note": "Its own record has further notes. HSE06's, DD-r²SCAN's and HISS's rest on an extended curve.", "HSE06": 1.07, "DD-r²SCAN": 1.23, "HISS": 1.35}, {"member": "Pb_Mg in rock-salt MgO", "HSE06": 1.19}, {"member": "Pb_Al in α-Al₂O₃", "HSE06": 1.52, "DD-r²SCAN": 1.65, "r²SCAN": 1.43}]}, {"quantity": "the classical barrier to capturing an electron, in eV, where the level is in the gap and the curves give one under 2.5", "methods_and_checks": ["DFT, in supercells of 120 to 224 sites, with the screened hybrid HSE06, r²SCAN with 1/ε∞ of exact exchange (DD-r²SCAN), the middle-range hybrid HISS and plain r²SCAN. Each has its own band edges and its own curves, along the line between the two charges' minima. A small v is a vacancy. These missed their lab check: half of 16 in HSE06 were 0.12 to 2.3 eV where the measured activation energy is under 0.09, so a high one doesn't show that the real capture is slow."], "members": [{"member": "Pb_Cd in zinc-blende CdTe", "note": "DD-r²SCAN's and HISS's rest on an extended curve."}, {"member": "Pb_Zn in zinc-blende ZnSe", "note": "HSE06's and r²SCAN's rest on an extended curve."}, {"member": "Pb_Zn in wurtzite ZnO", "HSE06": 0.05, "r²SCAN": 0.0}, {"member": "Pb_Ga in wurtzite GaN", "note": "HSE06's, DD-r²SCAN's, HISS's and r²SCAN's rest on an extended curve.", "HSE06": 0.01, "DD-r²SCAN": 0.01, "HISS": 0.0, "r²SCAN": 0.03}, {"member": "Pb_Zn in zinc-blende ZnS", "note": "DD-r²SCAN's rests on an extended curve."}, {"member": "Pb_Ga in β-Ga₂O₃", "note": "It lies on site 2 of Ga's 2 kinds (6 O at a mean 2.00 Å in the crystal). 0 is never the stable charge. HSE06's, DD-r²SCAN's, HISS's and r²SCAN's rest on an extended curve.", "HSE06": 0.02, "DD-r²SCAN": 0.0, "HISS": 0.0, "r²SCAN": 0.05}, {"member": "Pb_Zr in monoclinic ZrO₂", "note": "Its own record has further notes. HSE06's and DD-r²SCAN's rest on an extended curve."}, {"member": "Pb_Hf in monoclinic HfO₂", "note": "Its own record has further notes. HSE06's is over 2.5."}, {"member": "Pb_Mg in rock-salt MgO"}, {"member": "Pb_Al in α-Al₂O₃"}]}, {"quantity": "the classical barrier to capturing a hole, in eV, where the level is in the gap and the curves give one under 2.5", "methods_and_checks": ["DFT, in supercells of 120 to 224 sites, with the screened hybrid HSE06, r²SCAN with 1/ε∞ of exact exchange (DD-r²SCAN), the middle-range hybrid HISS and plain r²SCAN. Each has its own band edges and its own curves, along the line between the two charges' minima. A small v is a vacancy. These missed their lab check: half of 16 in HSE06 were 0.12 to 2.3 eV where the measured activation energy is under 0.09, so a high one doesn't show that the real capture is slow."], "members": [{"member": "Pb_Cd in zinc-blende CdTe", "note": "r²SCAN's rests on an extended curve.", "r²SCAN": 0.01}, {"member": "Pb_Zn in zinc-blende ZnSe"}, {"member": "Pb_Zn in wurtzite ZnO", "r²SCAN": 0.0}, {"member": "Pb_Ga in wurtzite GaN"}, {"member": "Pb_Zn in zinc-blende ZnS"}, {"member": "Pb_Ga in β-Ga₂O₃", "note": "It lies on site 2 of Ga's 2 kinds (6 O at a mean 2.00 Å in the crystal). 0 is never the stable charge."}, {"member": "Pb_Zr in monoclinic ZrO₂", "note": "Its own record has further notes. HSE06's, DD-r²SCAN's and HISS's rest on an extended curve.", "DD-r²SCAN": 0.05, "HISS": 0.06}, {"member": "Pb_Hf in monoclinic HfO₂", "note": "Its own record has further notes. HSE06's, DD-r²SCAN's and HISS's rest on an extended curve.", "DD-r²SCAN": 0.05, "HISS": 0.08}, {"member": "Pb_Mg in rock-salt MgO"}, {"member": "Pb_Al in α-Al₂O₃"}]}]}